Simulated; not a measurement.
{"formula": "HfTi3Ni2", "space_group": "Cmcm", "property": "plasma frequency and Fermi velocity", "method": {"name": "r²SCAN", "program": "The DFT code and BoltzTraP2 26.3.1", "known_error": "In our tests on 28 metals, its plasma frequencies missed the measured ones by 13% in the median and were mostly too high, most of all in the magnets Fe and FeSn, at 1.7 and 2.6 times the measured."}, "notes": ["BoltzTraP2 interpolated the bands from 1296 irreducible k-points. The sums over the Fermi surface are at 300 K, without spin–orbit coupling. The plasma frequency is Drude's, unscreened. All electrons are taken to have one mean free path λ, which isn't calculated. Correlations that make electrons heavier are left out.", "These are the figures of the magnetic order that is given, and can change much with that order."], "caution": "The crystal's structure or ground state is in some doubt; see the notes after the results.", "values": {"plasma_frequency_eV": 2.42, "rms_fermi_velocity_1e5_m_per_s": 2.02, "resistivity_times_mean_free_path_1e-16_ohm_m2": 19.0, "lowest_plasma_frequency_eV": 2.18, "highest_plasma_frequency_eV": 2.56, "resistivity_times_mean_free_path_along_best_axis_1e-16_ohm_m2": 17.1, "resistivity_times_mean_free_path_along_worst_axis_1e-16_ohm_m2": 23.4, "spin_polarisation_of_current_percent": -11}, "structure": {"cell": {"a": 9.079, "b": 8.226, "c": 4.982}, "sites": [["Hf", "4c", 0, 0.0937, 0.25], ["Ti", "4c", 0, 0.4298, 0.25], ["Ti", "8g", 0.1551, 0.7539, 0.25], ["Ni", "8e", 0.2566, 0, 0]], "relaxed_in": "r²SCAN", "starting_structure": "a calculated one from the Alexandria database"}, "ground_state": {"method": "r²SCAN", "program": "dft", "energy_above_hull_meV_per_atom": 35, "magnetic_order": "ferrimagnetic"}, "notes_on_the_results": {"notes": ["The plasma frequency is 2.56 eV along a, 2.49 along c and 2.18 along b, with a root mean square of 2.42.", "The resistivity times λ is 17.1 × 10⁻¹⁶ Ω m² along c, 17.6 along a and 23.4 along b, with a harmonic mean of 19.0.", "The mean plasma frequency is 1.61 eV for the majority spin and 1.80 eV for the minority spin, which add in squares. In these sums the two spins have 0.43 and 0.42 states per eV and atom, with root-mean-square velocities of 1.90 and 2.13 × 10⁵ m/s. With one relaxation time, the current's spin polarisation is 11%, in favour of the minority spin.", "The remaining notes are on the crystal's structure and ground state.", "DFT often gives a metal weak moments that the real one lacks, so this one's may not be real."]}, "run_times": {"this_property": ["r²SCAN single point with band energies, 9 runs (12 atoms, 500 k-points, spin-polarised): from 32 s (bands at 432 k-points) to 2.8 min (bands at 468 k-points) on 16 vCPUs, summing to 12 min.", "BoltzTraP2, band interpolation and Boltzmann transport, 4 runs (12 atoms): from 7 s (23 bands, 84 irreducible k-points) to 17 s (24 bands, 1,296 irreducible k-points) on 4 vCPUs (AMD EPYC), summing to 39 s.", "Together these used 3.1 vCPU-hours."]}}